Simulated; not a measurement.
{"formula": "C24H28N4O14", "space_group": "P1", "property": "effective masses", "method": {"name": "r²SCAN+rVV10 without spin–orbit coupling or phonons, as the bare bands' conductivity masses, averaged over each edge's carriers at 300 K", "program": "The DFT code and BoltzTraP2 26.3.1"}, "notes": ["A carrier's mass is the harmonic mean over directions.", "The distance to the next band is the least at one k-point, among the states within 0.1 eV of the edge.", "A density-of-states mass gives the effective density of states at 300 K, and can lie under the conductivity mass where a band isn't parabolic.", "Values are capped at 50 mₑ. A heavier mass is only rough, and the interpolation's noise can make it far too light.", "Coordinates of k are in the reciprocal axes of the conventional cell."], "caution": "The crystal's structure or ground state is in some doubt; see the notes after the results.", "structure": {"cell": {"a": 5.042, "b": 7.052, "c": 17.073, "alpha": 94.23, "beta": 94.13, "gamma": 96.7}, "sites": [["C", "1a", 0, 0, 0], ["C", "1a", 0.0061, 0.5248, 0.9023], ["C", "1a", 0.0138, 0.9219, 0.1298], ["C", "1a", 0.0489, 0.5236, 0.9833], ["C", "1a", 0.1478, 0.0363, 0.0701], ["C", "1a", 0.1808, 0.4296, 0.3499], ["C", "1a", 0.1953, 0.2346, 0.4689], ["C", "1a", 0.2698, 0.777, 0.5582], ["C", "1a", 0.3129, 0.7876, 0.6396], ["C", "1a", 0.332, 0.3011, 0.5398], ["C", "1a", 0.3447, 0.506, 0.2853], ["C", "1a", 0.3477, 0.3214, 0.4052], ["C", "1a", 0.4629, 0.8669, 0.5156], ["C", "1a", 0.5487, 0.8867, 0.6769], ["C", "1a", 0.5666, 0.4217, 0.5261], ["C", "1a", 0.5815, 0.3387, 0.9097], ["C", "1a", 0.6135, 0.9004, 0.7636], ["C", "1a", 0.7008, 0.4269, 0.7782], ["C", "1a", 0.734, 0.9752, 0.6311], ["C", "1a", 0.7583, 0.8803, 0.0121], ["C", "1a", 0.7672, 0.4317, 0.8645], ["C", "1a", 0.7753, 0.905, 0.2529], ["C", "1a", 0.8529, 0.4273, 0.0235], ["C", "1a", 0.9517, 0.0355, 0.2046], ["H", "1a", 0.0175, 0.3229, 0.3228], ["H", "1a", 0.0941, 0.4321, 0.7529], ["H", "1a", 0.0541, 0.4395, 0.2041], ["H", "1a", 0.1446, 0.0848, 0.2381], ["H", "1a", 0.1286, 0.8064, 0.147], ["H", "1a", 0.1565, 0.5992, 0.8695], ["H", "1a", 0.0915, 0.6963, 0.5283], ["H", "1a", 0.1636, 0.7161, 0.6736], ["H", "1a", 0.2309, 0.5973, 0.0143], ["H", "1a", 0.2189, 0.8912, 0.7877], ["H", "1a", 0.3712, 0.3269, 0.6553], ["H", "1a", 0.4513, 0.2213, 0.0413], ["H", "1a", 0.4323, 0.2099, 0.3701], ["H", "1a", 0.3943, 0.2629, 0.8828], ["H", "1a", 0.4764, 0.4005, 0.2663], ["H", "1a", 0.4441, 0.863, 0.4518], ["H", "1a", 0.4553, 0.8886, 0.8687], ["H", "1a", 0.4702, 0.6372, 0.309], ["H", "1a", 0.5987, 0.8406, 0.2151], ["H", "1a", 0.6563, 0.166, 0.1612], ["H", "1a", 0.8209, 0.0358, 0.361], ["H", "1a", 0.8571, 0.4416, 0.6725], ["H", "1a", 0.8881, 0.7893, 0.2708], ["H", "1a", 0.8782, 0.4211, 0.0867], ["H", "1a", 0.9201, 0.0577, 0.6551], ["H", "1a", 0.8308, 0.0356, 0.5164], ["H", "1a", 0.9047, 0.5328, 0.4089], ["H", "1a", 0.9446, 0.0013, 0.886], ["O", "1a", 0.0574, 0.071, 0.9314], ["O", "1a", 0.0725, 0.5832, 0.3893], ["O", "1a", 0.1803, 0.5532, 0.2202], ["O", "1a", 0.2648, 0.2476, 0.6112], ["O", "1a", 0.372, 0.151, 0.0892], ["O", "1a", 0.4616, 0.4119, 0.7509], ["O", "1a", 0.5651, 0.8226, 0.9654], ["O", "1a", 0.5715, 0.4454, 0.4469], ["O", "1a", 0.6793, 1.0041, 0.318], ["O", "1a", 0.7501, 0.5018, 0.5728], ["O", "1a", 0.765, 0.8326, 0.0879], ["O", "1a", 0.8352, 0.2028, 0.1875], ["O", "1a", 0.853, 0.9216, 0.7907], ["O", "1a", 0.9826, 0.1161, 0.4532], ["N", "1a", 0.4117, 0.8897, 0.8092], ["N", "1a", 0.6244, 0.3354, 0.9874], ["N", "1a", 0.6866, 0.9636, 0.5529], ["N", "1a", 0.9018, 0.4377, 0.7319]], "relaxed_in": "r²SCAN+rVV10", "starting_structure": "a measured one from the Crystallography Open Database"}, "values": {"electron_mass_mₑ": 6.9, "electron_masses_by_direction_mₑ": {"along a": 2.3, "at 5° from the normal to the ac plane": "over 50", "normal to the ab plane": "over 50"}, "electron_density_of_states_mass_mₑ": 7.3, "effective_density_of_conduction_states_at_300_K_per_cm3": 5e+20, "conduction_bottom_at": "zone-boundary point k = (0, 0, 0.5)", "distance_to_the_next_conduction_band_eV": 0.44, "hole_mass_mₑ": 15, "hole_masses_by_direction_mₑ": {"at 15° from a": 8.7, "at 16° from the normal to the ac plane": 12, "normal to the ab plane": "over 50"}, "hole_density_of_states_mass_mₑ": 6.9, "effective_density_of_valence_states_at_300_K_per_cm3": 4.5e+20, "valence_top_at": "zone-boundary point k = (0.5, 0, −0.5)", "distance_to_the_next_valence_band_eV": 0.36}, "ground_state": {"method": "r²SCAN+rVV10", "program": "dft", "energy_above_hull_meV_per_atom": 219, "magnetic_order": "none"}, "notes_on_the_results": {"notes": ["Electrons, whose edge lies at the zone-boundary point k = (0, 0, 0.5): 2.30 mₑ along a, 420 at 5° from the normal to the ac plane and over 100000 normal to the ab plane, with a harmonic mean of 6.86. Their density-of-states mass, with all bands and valleys, is 7.32 mₑ. At the edge's own wavevector, the next band lies 0.48 eV higher. Among the states within 0.1 eV of the edge, that vertical distance falls to about 0.44 eV.", "Holes, whose edge lies at the zone-boundary point k = (0.5, 0, −0.5): 8.74 mₑ at 15° from a, 12.0 at 16° from the normal to the ac plane and over 100000 normal to the ab plane, with a harmonic mean of 15.2. Their density-of-states mass, with all bands and valleys, is 6.89 mₑ. At the edge's own wavevector, the next band lies 0.36 eV lower. Among the states within 0.1 eV of the edge, that vertical distance is no smaller.", "The remaining notes are on the crystal's structure and ground state.", "In our tests on crystals of molecules, so narrow a gap in r²SCAN+rVV10 was typically 25 to 40% narrower than HSE06's, which may itself be too narrow."], "on_the_method": {"known_error": "We have no test on crystals of molecules or on bands as narrow as its electrons' and holes', whose masses depend strongly on the functional, and whose real carriers often hop as small polarons."}}, "run_times": {"this_property": ["r²SCAN+rVV10 single point with band energies, 5 runs (70 atoms, 18 k-points): from 15 s (bands at 2 k-points) to 3.5 min (bands at 320 k-points) on 16 vCPUs, summing to 8.3 min.", "BoltzTraP2, band interpolation and Boltzmann transport (70 atoms, 4 bands, 148 irreducible k-points): 3 s on 4 vCPUs (AMD EPYC).", "Together these used 2.2 vCPU-hours."]}}